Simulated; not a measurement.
{"material": "Al₃Sc(111) on TiSi₂(010) (C54 structure)", "family": "metal films on silicides and a germanide", "design": {"metal": "Al3Sc(111)", "substrate": "TiSi2(010)"}, "interface": "Al₃Sc(111) on TiSi₂(010) (C54 structure)", "metal_structure": "L1₂", "model": "A clean film on a clean face, at 0 K. It is strained to a common cell with at least six of its atoms to a layer, and never to a smaller one or a multiple of that, even where the two lattices match, so it usually meets the face at many different sites. The work of adhesion is the work to part them, or twice the metal's surface energy if that is less. The contact angle follows from it by the Young–Dupré equation.", "method": "r²SCAN+rVV10 with PAW at 450 eV, in the DFT code. The learned potential PET-MAD searched for the face's reconstruction and the film's placing, and DFT relaxed the lowest that it found, with the ceramic's lower half held and the film's outer layers rigid. There is no dipole correction. Each material's crystal and surface energy, and an insulator's band edges, were calculated once beforehand, and aren't among this design's timed runs.", "check_against_measurements": {"summary": "No measurement of wetting was found for these crystals, so the values are unchecked. On insulating oxides and halides, the same method's changes were 0.73 J/m² off, against 0.84 for predicting none.", "properties": {}}, "known_limit": "The work to part is the strained film's, while the metal's surface energy is the unstrained one. The contact angle, the cap on the work of adhesion and any interface energy therefore mix the two, and may be biased where the strain changes the film's area by over 5%, as it does in this cell. The size of that bias wasn't calculated.", "warnings": ["The film is perfectly ordered, and none of its elements is let gather at a face. Its contact angle is only formal."], "work_of_adhesion_J_per_m2": 2.64, "work_to_part_J_per_m2": 2.64, "work_to_part_before_sides_relax_J_per_m2": 2.97, "work_to_part_by_PET_MAD_J_per_m2": 2.34, "given_back_as_sides_relax_J_per_m2": {"film": 0.24, "ceramic": 0.09}, "contact_angle_degrees": 41, "metal_surface_energy_J_per_m2": 1.5, "ceramic_surface_energy_mean_of_both_faces_J_per_m2": 2.17, "first_layer_above_highest_ceramic_atom_angstrom": 1.88, "first_layer_to_nearest_ceramic_atom": {"Al–Si": {"least_angstrom": 2.45, "mean_angstrom": 2.56, "film_atoms": 9, "film_atoms_near_the_least": 9, "near_means_within_angstrom": 0.35}, "Al–Ti": {"least_angstrom": 2.83, "mean_angstrom": 2.94, "film_atoms": 9, "film_atoms_near_the_least": 9, "near_means_within_angstrom": 0.35}, "Sc–Si": {"least_angstrom": 2.6, "mean_angstrom": 2.7, "film_atoms": 3, "film_atoms_near_the_least": 3, "near_means_within_angstrom": 0.35}, "Sc–Ti": {"least_angstrom": 3.06, "mean_angstrom": 3.19, "film_atoms": 3, "film_atoms_near_the_least": 2, "near_means_within_angstrom": 0.35}}, "in_the_top_angstrom_of_a_cell_of_the_bare_face": "1 Si and 1 Ti", "area_angstrom2": 81.2, "film_principal_strains": [-0.0162, -0.0451], "angle_as_laid_between_film_shortest_in_plane_bond_and_face_shortest_repeat_degrees": 30.7, "k_mesh": [3, 3, 1], "crystals": ["TiSi₂ is indexed in Fddd, with a = 4.771 Å, b = 8.210 Å, c = 8.514 Å, as DFT relaxed it. It started from the Crystallography Open Database's entry 1532210, which PET-MAD relaxed first.", "Al₃Sc is indexed in Pm-3m, with a = 4.079 Å, as DFT relaxed it. It started from the Materials Project's entry mp-2121, which PET-MAD relaxed first."], "structure_relaxed_by_PET_MAD": {"cell_angstrom": [[9.541, 0.0, 0.0], [-4.771, 8.514, 0.0], [0.0, 0.0, 27.344]], "elements": ["Si", "Si", "Si", "Si", "Ti", "Ti", "Ti", "Ti", "Si", "Si", "Si", "Si", "Si", "Si", "Si", "Si", "Ti", "Ti", "Ti", "Ti", "Si", "Si", "Si", "Si", "Si", "Si", "Si", "Si", "Ti", "Ti", "Ti", "Ti", "Si", "Si", "Si", "Si", "Si", "Si", "Si", "Si", "Ti", "Ti", "Ti", "Ti", "Si", "Si", "Si", "Si", "Al", "Al", "Al", "Al", "Al", "Al", "Al", "Al", "Al", "Sc", "Sc", "Sc", "Al", "Al", "Al", "Al", "Al", "Al", "Al", "Al", "Al", "Sc", "Sc", "Sc", "Al", "Al", "Al", "Al", "Al", "Al", "Al", "Al", "Al", "Sc", "Sc", "Sc", "Al", "Al", "Al", "Al", "Al", "Al", "Al", "Al", "Al", "Sc", "Sc", "Sc"], "positions_angstrom": [[-2.183, 8.292, 5.5], [0.202, 4.036, 5.5], [2.588, 8.292, 5.5], [4.973, 4.036, 5.5], [8.311, 2.076, 6.058], [5.926, 6.332, 6.058], [3.541, 2.076, 6.058], [1.155, 6.332, 6.058], [0.06, 0.004, 6.697], [-2.326, 4.261, 6.697], [4.83, 0.004, 6.697], [2.445, 4.261, 6.697], [1.152, 2.168, 7.199], [-1.233, 6.425, 7.199], [5.923, 2.168, 7.199], [3.538, 6.425, 7.199], [2.358, 0.022, 8.166], [-0.028, 4.279, 8.166], [7.128, 0.022, 8.166], [4.743, 4.279, 8.166], [-1.193, 2.128, 8.786], [-3.578, 6.386, 8.786], [3.578, 2.128, 8.786], [1.193, 6.386, 8.786], [9.521, -0.001, 9.356], [7.139, 4.267, 9.351], [4.749, -0.002, 9.356], [2.368, 4.265, 9.353], [1.183, 2.13, 10.059], [-1.208, 6.386, 10.088], [5.941, 2.142, 10.063], [3.56, 6.401, 10.074], [2.354, 0.002, 10.973], [0.005, 4.265, 10.96], [7.125, 0.003, 10.964], [4.763, 4.271, 10.965], [-1.207, 2.136, 11.325], [-3.598, 6.398, 11.436], [3.564, 2.128, 11.368], [1.188, 6.388, 11.402], [4.716, 8.535, 12.202], [7.165, 4.253, 12.16], [-0.019, 8.494, 12.172], [2.382, 4.272, 12.17], [1.104, 2.196, 12.624], [-1.389, 6.463, 12.672], [6.048, 2.054, 12.63], [3.755, 6.296, 12.656], [1.153, 12.073, 14.679], [10.744, 6.362, 14.086], [5.934, 9.193, 14.683], [8.341, 10.619, 14.052], [3.593, 13.454, 14.685], [3.559, 7.858, 14.692], [-1.204, 13.353, 14.692], [8.365, 7.863, 14.692], [3.551, 10.67, 14.09], [1.192, 9.213, 14.88], [5.944, 12.047, 14.881], [5.942, 6.372, 14.589], [2.787, 9.193, 17.139], [7.548, 12.075, 17.147], [7.531, 6.364, 17.054], [9.897, 7.793, 17.123], [5.152, 10.593, 17.104], [0.396, 13.475, 17.074], [0.381, 10.667, 17.102], [5.13, 13.486, 17.114], [5.167, 7.767, 17.077], [2.742, 6.381, 17.044], [7.544, 9.248, 17.053], [2.787, 12.012, 17.08], [9.138, 9.212, 19.488], [4.367, 12.05, 19.488], [4.367, 6.374, 19.488], [1.982, 10.631, 19.488], [6.752, 13.469, 19.488], [6.752, 7.793, 19.488], [1.982, 7.793, 19.488], [6.752, 10.631, 19.488], [1.982, 13.469, 19.488], [-0.404, 12.05, 19.488], [9.138, 6.374, 19.488], [4.367, 9.212, 19.488], [1.186, 12.05, 21.844], [10.728, 6.374, 21.844], [5.957, 9.212, 21.844], [8.342, 10.631, 21.844], [3.572, 13.469, 21.844], [3.572, 7.793, 21.844], [-1.199, 13.469, 21.844], [8.342, 7.793, 21.844], [3.572, 10.631, 21.844], [1.186, 9.212, 21.844], [5.957, 12.05, 21.844], [5.957, 6.374, 21.844]]}, "structure_relaxed_by_DFT": {"cell_angstrom": [[9.541, 0.0, 0.0], [-4.771, 8.514, 0.0], [0.0, 0.0, 27.344]], "elements": ["Si", "Si", "Si", "Si", "Ti", "Ti", "Ti", "Ti", "Si", "Si", "Si", "Si", "Si", "Si", "Si", "Si", "Ti", "Ti", "Ti", "Ti", "Si", "Si", "Si", "Si", "Si", "Si", "Si", "Si", "Ti", "Ti", "Ti", "Ti", "Si", "Si", "Si", "Si", "Si", "Si", "Si", "Si", "Ti", "Ti", "Ti", "Ti", "Si", "Si", "Si", "Si", "Al", "Al", "Al", "Al", "Al", "Al", "Al", "Al", "Al", "Sc", "Sc", "Sc", "Al", "Al", "Al", "Al", "Al", "Al", "Al", "Al", "Al", "Sc", "Sc", "Sc", "Al", "Al", "Al", "Al", "Al", "Al", "Al", "Al", "Al", "Sc", "Sc", "Sc", "Al", "Al", "Al", "Al", "Al", "Al", "Al", "Al", "Al", "Sc", "Sc", "Sc"], "positions_angstrom": [[-2.183, 8.292, 5.5], [0.202, 4.036, 5.5], [2.588, 8.292, 5.5], [4.973, 4.036, 5.5], [8.311, 2.076, 6.058], [5.926, 6.332, 6.058], [3.541, 2.076, 6.058], [1.155, 6.332, 6.058], [0.06, 0.004, 6.697], [-2.326, 4.261, 6.697], [4.83, 0.004, 6.697], [2.445, 4.261, 6.697], [1.152, 2.168, 7.199], [-1.233, 6.425, 7.199], [5.923, 2.168, 7.199], [3.538, 6.425, 7.199], [2.358, 0.022, 8.166], [-0.028, 4.279, 8.166], [7.128, 0.022, 8.166], [4.743, 4.279, 8.166], [-1.193, 2.128, 8.786], [-3.578, 6.386, 8.786], [3.578, 2.128, 8.786], [1.193, 6.386, 8.786], [9.531, 0.002, 9.385], [7.141, 4.265, 9.374], [4.752, -0.002, 9.386], [2.378, 4.26, 9.384], [1.19, 2.123, 10.08], [-1.196, 6.375, 10.098], [5.942, 2.145, 10.089], [3.556, 6.403, 10.07], [2.364, -0.008, 10.916], [0.012, 4.264, 10.894], [7.13, 0.007, 10.901], [4.755, 4.282, 10.914], [-1.204, 2.139, 11.382], [-3.6, 6.397, 11.521], [3.564, 2.122, 11.429], [1.194, 6.388, 11.465], [4.73, 8.53, 12.188], [7.157, 4.267, 12.141], [-0.013, 8.51, 12.176], [2.384, 4.262, 12.174], [1.1, 2.2, 12.673], [-1.399, 6.481, 12.694], [6.061, 2.056, 12.686], [3.737, 6.304, 12.676], [1.166, 12.095, 14.664], [10.762, 6.368, 14.105], [5.944, 9.181, 14.663], [8.342, 10.623, 14.114], [3.597, 13.456, 14.682], [3.57, 7.862, 14.684], [-1.215, 13.367, 14.698], [8.385, 7.863, 14.698], [3.558, 10.65, 14.168], [1.195, 9.21, 14.904], [5.944, 12.054, 14.909], [5.948, 6.377, 14.565], [2.784, 9.206, 17.156], [7.543, 12.084, 17.157], [7.536, 6.378, 17.054], [9.908, 7.793, 17.142], [5.15, 10.599, 17.117], [0.398, 13.49, 17.08], [0.391, 10.671, 17.12], [5.139, 13.491, 17.143], [5.171, 7.779, 17.084], [2.752, 6.394, 17.018], [7.55, 9.26, 17.012], [2.793, 12.026, 17.05], [9.136, 9.218, 19.485], [4.365, 12.056, 19.485], [4.365, 6.38, 19.485], [1.98, 10.637, 19.485], [6.75, 13.475, 19.485], [6.75, 7.799, 19.485], [1.98, 7.799, 19.485], [6.75, 10.637, 19.485], [1.98, 13.475, 19.485], [-0.406, 12.056, 19.485], [9.136, 6.38, 19.485], [4.365, 9.218, 19.485], [1.184, 12.056, 21.841], [10.726, 6.38, 21.841], [5.955, 9.218, 21.841], [8.34, 10.637, 21.841], [3.57, 13.475, 21.841], [3.57, 7.799, 21.841], [-1.201, 13.475, 21.841], [8.34, 7.799, 21.841], [3.57, 10.637, 21.841], [1.184, 9.218, 21.841], [5.955, 12.056, 21.841], [5.955, 6.38, 21.841]]}, "run_times": ["search of a film's placings with PET-MAD (96 atoms): 50 s on 16 vCPUs (AMD EPYC).", "r²SCAN+rVV10 relaxation of a slab, 5 runs (48 to 96 atoms): 37 to 231 s each on 16 vCPUs (AMD EPYC, Intel Xeon)."]}